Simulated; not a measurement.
{"formula": "Cu3GeSeS3", "space_group": "Cm", "property": "relaxed structure and formation energy", "method": {"name": "r²SCAN", "program": "dft", "known_error": "On compounds other than oxides and halides in our tests, it missed measured formation enthalpies by 0.06 eV per atom and volumes by 1.6% on average. Its competing phases and elements may have used any of our builds. Put on one zero, their energies agreed within 0.13 meV per atom in nine of ten, but about one magnetic run in fifty ended in another state."}, "notes": ["A learned potential took the relaxation's first steps, and DFT finished it. No distortion of lower symmetry was looked for, except any that an order of spins or orbitals brings, so the crystal may be unstable against one.", "The hull is built from a list of measured and predicted phases of these elements, in the same method. Most of those were relaxed by a learned potential and then loosely by DFT, which in a few left the potential's cell as it was.", "In our tests the cohesive energies of 22 transition metals missed by 0.4 eV per atom on average, and a compound carries its elements' errors in proportion.", "The states at the Fermi level are averaged over about 0.1 eV.", "A label such as Cu1 counts that element's sites, in the structure's order.", "The formation energy is relative to fcc Cu, diamond Ge, trigonal Se and orthorhombic S₈.", "Our list of phases has no other structure of this formula, so none was compared."], "structure": {"cell": {"a": 7.524, "b": 7.448, "c": 6.519, "beta": 125.09}, "sites": [["Cu", "2a", 0, 0, 0], ["Cu", "4b", 0.0021, 0.2642, 0.5233], ["Ge", "2a", 0.4896, 0, 0.0088], ["Se", "2a", 0.8769, 0, 0.2682], ["S", "2a", 0.3692, 0, 0.2575], ["S", "4b", 0.3702, 0.247, 0.7601]], "relaxed_in": "r²SCAN", "before_relaxation": {"source": "a calculated one from the Open Quantum Materials Database", "space_group": "Cm", "cell": {"a": 7.612, "b": 7.525, "c": 6.564, "beta": 125.21}, "sites": [["Cu", "2a", 0, 0, 0], ["Cu", "4b", 0.0019, 0.2634, 0.5224], ["Ge", "2a", 0.4874, 0, 0.0067], ["Se", "2a", 0.8759, 0, 0.2668], ["S", "2a", 0.3684, 0, 0.2577], ["S", "4b", 0.369, 0.2478, 0.758]]}}, "values": {"formation_energy_eV_per_atom": -0.396, "energy_above_hull_meV_per_atom": 3, "cohesive_energy_eV_per_atom": 3.77, "band_gap_eV": 0.0, "states_at_fermi_level_per_eV_per_atom": 0.58, "unenhanced_sommerfeld_coefficient_mJ_per_K2_per_mol_of_atoms": 1.37, "density_g_per_cm3": 4.87, "volume_Å3_per_atom": 18.68, "magnetic_order": "none", "dimensions_of_bonding": 3, "is_polar": true, "nearest_neighbours_Å": {"Cu–S": 2.26, "Ge–S": 2.27, "Ge–Se": 2.38}, "neighbours": {"Cu1": "3 S (1 at 2.27 and 2 at 2.28 Å) and 1 Se at 2.40 Å [CuS₃Se tetrahedron]", "Cu2": "3 S (1 at 2.26 and 2 at 2.27 Å) and 1 Se at 2.39 Å [CuS₃Se tetrahedron, angles 105 to 113°]", "Ge": "3 S at 2.27 Å and 1 Se at 2.38 Å [GeS₃Se tetrahedron]", "Se": "1 Ge at 2.38 Å and 3 Cu (2 at 2.39 and 1 at 2.40 Å)", "S1": "3 Cu (2 at 2.26 and 1 at 2.27 Å) and 1 Ge at 2.27 Å", "S2": "3 Cu (2 at 2.27 and 1 at 2.28 Å) and 1 Ge at 2.27 Å"}, "shortest_distances_of_other_pairs_Å": {"Cu–Cu": 3.51, "Cu–Ge": 3.65}, "lowest_mixture_of_other_formulas": [{"formula": "Cu3GeS4", "space_group": "I-42m", "share_of_atoms": 0.75, "formation_energy_eV_per_atom": -0.429, "structure_is_from": "Alexandria"}, {"formula": "Cu3GeSe4", "space_group": "I-42m", "share_of_atoms": 0.25, "formation_energy_eV_per_atom": -0.312, "structure_is_from": "OQMD"}], "energy_above_that_mixture_meV_per_atom": 3}, "notes_on_the_results": {"notes": ["Through its 1 Se and 3 S, each Cu shares corners with 8 Cu (Cu–S/Se–Cu 102 to 112°) and 4 Ge. Through its 1 Se and 3 S, Ge shares corners with 12 Cu.", "The relaxed crystal is itself among the listed phases, one from OQMD.", "No lower state came from starting with parallel or opposed spins. The first, coarse run had moments, which died in the relaxation."]}, "run_times": {"relaxation_and_ground_state": ["The learned potential PET-MAD, first guess at the structure, which DFT may not use (8 atoms): 11 s on 4 vCPUs (AMD EPYC).", "r²SCAN single point, 8 runs (8 atoms): from 19 s (245 k-points, light settings) to 35 s (245 k-points, spin-polarised, light settings) on 4 vCPUs (AMD EPYC), summing to 3.5 min.", "r²SCAN single point, 5 runs: from 12 s (8 atoms, 600 k-points) to 16 s (16 atoms, 128 k-points, spin-polarised, light settings) on 16 vCPUs (AMD EPYC), summing to 76 s.", "r²SCAN relaxation, 2 runs (8 atoms, 245 k-points, spin-polarised, 5 steps): 21 to 25 s each on 16 vCPUs (AMD EPYC).", "r²SCAN single point with band energies (8 atoms, 288 k-points, bands at 408 k-points): 22 s on 16 vCPUs (AMD EPYC).", "Together these used 53 vCPU-minutes."]}}